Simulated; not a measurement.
{"formula": "CaCrO2I", "space_group": "C2/m", "property": "effective masses", "method": {"name": "r²SCAN+U without spin–orbit coupling or phonons, as the bare bands' conductivity masses, averaged over each edge's carriers at 300 K", "program": "The DFT code and BoltzTraP2 26.3.1"}, "notes": ["The layers lie in the ab plane.", "A carrier's mass is the harmonic mean over directions.", "The distance to the next band is the least at one k-point, among the states within 0.1 eV of the edge.", "The moments are held in their order, which a real crystal may have lost at 300 K. Another order, even of nearly the same energy, can halve or double a heavy mass.", "Values are capped at 50 mₑ. A heavier mass is only rough, and the interpolation's noise can make it far too light.", "These masses can depend strongly on the U, and with the same U two codes differed by a quarter in one of our tests. Real carriers in such a crystal may hop as small polarons, which are left out.", "Coordinates of k are in the reciprocal axes of the conventional cell.", "The remaining notes are on the crystal's structure and ground state.", "In our tests on oxides, the gap in r²SCAN with a U missed measured ones by 0.5 eV on average, and was about as often too wide as too narrow.", "r²SCAN+U can choose the wrong magnetic order, or give one to a crystal that really has none."], "caution": "Some of these results are doubtful; see the notes after them.", "structure": {"cell": {"a": 9.776, "b": 4.009, "c": 10.952, "beta": 104.19}, "sites": [["Ca", "4i", 0.0654, 0, 0.2104], ["Cr", "4i", 0.3496, 0, 0.9786], ["O", "4i", 0.1751, 0, 0.037], ["O", "4i", 0.4953, 0, 0.8811], ["I", "4i", 0.1863, 0, 0.6606]], "relaxed_in": "r²SCAN+U (U = 1 eV on Cr)", "starting_structure": "a guess, made by putting other elements into a structure that a learned potential had relaxed, and scaling its cell"}, "values": {"electron_mass_mₑ": 1.9, "electron_masses_by_direction_mₑ": {"along b": 0.68, "at 5° from [101]": 13, "along [10−1]": "over 50"}, "electron_mass_within_layers_mₑ": 1.3, "electron_density_of_states_mass_mₑ": 4.9, "effective_density_of_conduction_states_at_300_K_per_cm3": 2.7e+20, "conduction_bottom_at": "Γ", "distance_to_the_next_conduction_band_of_its_spin_eV": 0.47, "hole_mass_mₑ": 3.6, "hole_masses_by_direction_mₑ": {"along b": 1.2, "along a": "over 50", "normal to the ab plane": "over 50"}, "hole_mass_within_layers_mₑ": 2.4, "hole_density_of_states_mass_mₑ": 9.7, "effective_density_of_valence_states_at_300_K_per_cm3": 7.5e+20, "valence_top_at": "near k = (0, 0.5, 0.49)", "distance_to_the_next_valence_band_of_its_spin_eV": 0.12}, "ground_state": {"method": "r²SCAN+U", "program": "dft", "energy_above_hull_meV_per_atom": 124, "magnetic_order": "antiferromagnetic"}, "notes_on_the_results": {"notes": ["Electrons, whose edge lies at Γ: 0.68 mₑ along b, 12.9 at 5° from [101] and 74 along [10−1], with a harmonic mean of 1.93. Within the layers the mass runs from 0.68 mₑ along b to 25.7 along a, with a harmonic mean of 1.33. Their density-of-states mass, with all bands and valleys, is 4.88 mₑ. At the edge's own wavevector, the next band of its spin lies 0.63 eV higher. Among the states within 0.1 eV of the edge, that vertical distance falls to about 0.47 eV.", "Holes, whose edge lies at a point near k = (0, 0.5, 0.49): 1.23 mₑ along b, 130 along a and 730 normal to the ab plane, with a harmonic mean of 3.65. Within the layers the mass runs from 1.23 mₑ along b to 130 along a, with a harmonic mean of 2.43, or 2.40 with the heavier counted as 50. Their density-of-states mass, with all bands and valleys, is 9.66 mₑ. At the edge's own wavevector, the next band of its spin lies 0.20 eV lower. Among the states within 0.1 eV of the edge, that vertical distance falls to about 0.12 eV.", "HSE06 puts the valence top at zone-boundary point k = (1, 0, −0.5), so the holes' masses may differ from these.", "The remaining notes are on the crystal's structure and ground state.", "The crystal's relaxation moved far from the starting structure."], "on_the_method": {"known_error": "We have no test on magnets or on bands as narrow as its holes', whose masses depend strongly on the functional and the U, and whose real carriers often hop as small polarons."}}, "run_times": {"this_property": ["r²SCAN+U single point with band energies, 6 runs (10 atoms, 200 k-points, spin-polarised): from 27 s (bands at 1 k-point) to 1.8 min (bands at 299 k-points) on 16 vCPUs (Intel Xeon), summing to 6.1 min.", "BoltzTraP2, band interpolation and Boltzmann transport (10 atoms, 10 bands, 592 irreducible k-points): 10 s on 4 vCPUs (AMD EPYC).", "Together these used 99 vCPU-minutes."]}}